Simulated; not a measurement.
{"formula": "CaMoO4", "space_group": "I4_1/a", "property": "a calculation that gave no result", "of": "the paramagnet's gap, local moments and mass enhancement, from its d electrons' repulsion", "method": {"name": "DFT+DMFT, starting from the crystal as relaxed in r²SCAN", "program": "Quantum ESPRESSO 7.5", "settings": {"double_counting": "following", "bands": "pbesol", "kelvin": 600, "anion_u": true}, "in_general": "Dynamical mean-field theory solves open d shells' density–density repulsion by quantum Monte Carlo, without magnetic order, spin–orbit coupling or correlations between atoms. It starts from DFT, with a fixed U lowering anions' p levels. U is from linear response (±0.5 eV), and J 70% of the atom's. Gaps are mostly within 1 eV of measurement (Fe₂O₃'s is nearly doubled), γ within about threefold. Some Mott insulators stay metallic. This calculation starts from PBEsol's bands. In our tests its gaps on r²SCAN's and PBEsol's bands differed by up to about 0.8 eV, either way. On r²SCAN's its γ was lower in 9 of 10 metals, typically by 15%, and so further below measurement in 8. On r²SCAN's bands over a third of the high-spin oxides of Mn, Fe and Co didn't settle, and so got no values. On PBEsol's, the fluoride MnF₂'s gap is 2 to 4 eV too narrow. Quantum ESPRESSO gives the bands and U. TRIQS gives the orbitals and lattice sums, and w2dynamics the Monte Carlo, which TRIQS repeats. Our own scripts run the loop, fit the self-energy, and derive gaps, masses and γ."}, "notes": ["Its times may leave out other runs that it had begun."], "structure": {"origin_choice": 2, "cell": {"a": 5.226, "c": 11.383}, "sites": [["Ca", "4a", 0, 0.25, 0.125], ["Mo", "4b", 0, 0.25, 0.625], ["O", "16f", 0.1506, 0.0075, 0.7097]], "relaxed_in": "r²SCAN", "starting_structure": "a measured one from the Crystallography Open Database"}, "notes_on_the_results": {"notes": ["In PBEsol without spin, the d shell of Mo has under 0.25 states in the nearest 1.5 eV of the filled bands or of the empty ones. That is this method's cut-off, so it finds no open shell to correlate."]}, "run_times": {"this_calculation": ["Quantum ESPRESSO, PBEsol ground state with its orbital projections (12 atoms): 21 s on 16 vCPUs (Intel Xeon)."]}}